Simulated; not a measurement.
{"formula": "HfZrO4", "space_group": "P2_1", "property": "a dopant's or impurity's charge states, levels and formation energy", "of": {"defect": "As on O's site", "site": ["O", "2a", 0.428, 0.1385, 0.3663]}, "series": ["Guests on O's site in HfZrO4 (P2_1)", "As on O's site in different crystals"], "results": {"r²SCAN": {"method": {"name": "r²SCAN supercell at one k-point, searched from several starting structures in PBEsol, corrected for its size, and set against HSE06's band edges, with the energies of the states that are stable or nearly so from a larger supercell of 192 atoms", "program": "VASP 6.6.1 for the supercells and the alignment of the band edges, and our DFT code for the host's permittivities, gap in HSE06 and competing phases, with our own scripts for the search, the relaxations and the size correction", "known_error": "As it's run here, 23 levels of single acceptors were 0.20 eV from measured ones on average, or 48% of their mean depth, and mostly too deep. It gave no value for 1 more, which may be the harder ones. The tests of the method as it's run here weren't blind: the calculation, and our rules for which values count, were refined after results on those cases had been seen, though nothing was fitted to them. With earlier builds and no larger supercell, a blind test missed our pass mark on 15 acceptors, whose depths were 0.20 eV from measured ones on average (75% of the mean depth), and mostly too large. Formation energies were checked only for 8 interstitial 3d metals in Si, and were 0.43 eV (16%) from measured ones on average, and mostly too low.", "formation_energies": "They are VASP's, all lowered by 0.13 eV, which is our DFT code's difference from it on single points at a charge of +1, each with its own elements. That is because VASP's PAW files here are lighter. At a charge of +7 the shifted energy still lies about 0.18 eV above our DFT code's."}, "values": {"host_band_gap_in_HSE06_eV": 5.71, "stable_charges": [7, 5, 3, 1, 0, -1], "transition_levels": [{"charges": "+7/+5", "below_conduction_band_eV": 3.94}, {"charges": "+5/+3", "above_valence_band_eV": 2.14, "below_conduction_band_eV": 3.56}, {"charges": "+3/+1", "above_valence_band_eV": 2.56, "below_conduction_band_eV": 3.14}, {"charges": "+1/0", "above_valence_band_eV": 3.13, "below_conduction_band_eV": 2.58}, {"charges": "0/-1", "above_valence_band_eV": 3.29, "below_conduction_band_eV": 2.42}], "formation_energy_with_fermi_level_at_valence_band_top_eV": {"+7": -10.96, "+6": -8.49, "+5": -7.42, "+4": -4.69, "+3": -3.13, "+2": -0.47, "+1": 2.0, "0": 5.12, "-1": 8.41}, "formation_energy_with_fermi_level_in_mid_gap_eV": 4.85, "growth_for_these_energies": {"favours_the_defect": "most", "chemical_potentials_from_elements_at_0_K_eV": {"As": 0.0, "O": -4.18}, "in_equilibrium_with": ["the phases into which the crystal would decompose, in its place", "solid ZrAs₂ from the Materials Project", "solid ZrO₂ from the Materials Project"]}, "unpaired_electrons": {"+7": 0, "+5": 0, "+3": 0, "+1": 0, "0": 1, "-1": 0}}, "bader_charges": {"method": "Bader's partition of r²SCAN's density in our DFT code, on VASP's structures and spins, in units of e. They are usually much smaller than formal charges.", "by_the_cell's_charge": {"+7": {"guest": 2.86, "atom_that_it_replaces": -1.34, "nearest_neighbours": [{"element": "O", "count": 6, "mean_charge": -1.31, "in_the_perfect_crystal": -1.36}]}, "+5": {"guest": 1.71, "atom_that_it_replaces": -1.34, "nearest_neighbours": [{"element": "O", "count": 4, "mean_charge": -1.31, "in_the_perfect_crystal": -1.36}]}, "+3": {"guest": 0.56, "atom_that_it_replaces": -1.34, "nearest_neighbours": [{"element": "O", "count": 2, "mean_charge": -1.28, "in_the_perfect_crystal": -1.36}]}, "+1": {"guest": -0.33, "atom_that_it_replaces": -1.34, "nearest_neighbours": [{"element": "O", "count": 1, "mean_charge": -1.28, "in_the_perfect_crystal": -1.36}]}, "0": {"guest": -0.83, "atom_that_it_replaces": -1.34, "nearest_neighbours": [{"element": "Hf", "count": 1, "mean_charge": 2.59, "in_the_perfect_crystal": 2.74}, {"element": "Zr", "count": 3, "mean_charge": 2.54, "in_the_perfect_crystal": 2.69}, {"element": "O", "count": 5, "mean_charge": -1.34, "in_the_perfect_crystal": -1.36}]}, "−1": {"guest": -1.22, "atom_that_it_replaces": -1.34, "nearest_neighbours": [{"element": "Hf", "count": 1, "mean_charge": 2.55, "in_the_perfect_crystal": 2.74}, {"element": "Zr", "count": 3, "mean_charge": 2.51, "in_the_perfect_crystal": 2.69}, {"element": "O", "count": 6, "mean_charge": -1.36, "in_the_perfect_crystal": -1.36}]}}}, "second_code": {"method": "Our DFT code repeated the stable states in r²SCAN as single points on VASP's structures and spins, with its own PAW files and its own energies of the elements. It then searched each for a lower electronic state, with the spin free and the atoms held. The structures, the band edges, any change in a larger supercell and any hydrogen-like estimate are taken from the first calculation, so those aren't checked.", "levels_above_valence_band": {"(+7/+5)": {"difference_as_percent_of_the_gap": 0.9}, "(+5/+3)": {"VASP_eV": 2.14, "dft_eV": 2.16, "difference_as_percent_of_the_gap": 0.3}, "(+3/+1)": {"VASP_eV": 2.56, "dft_eV": 2.59, "difference_as_percent_of_the_gap": 0.5}, "(+1/0)": {"VASP_eV": 3.13, "dft_eV": 3.15, "difference_as_percent_of_the_gap": 0.5}, "(0/−1)": {"VASP_eV": 3.29, "dft_eV": 3.29, "difference_as_percent_of_the_gap": 0.1}}, "formation_energy_from_the_elements_in_mid_gap": {"VASP_eV": 9.16, "dft_eV": 9.03, "difference_as_percent": -1.4}, "search_by_charge": {"+7": "It found no state more than 0.05 eV lower.", "+5": "It found no state more than 0.05 eV lower.", "+3": "It found no state more than 0.05 eV lower.", "+1": "It found no state more than 0.05 eV lower.", "0": "It found no state more than 0.05 eV lower.", "−1": "It found no state more than 0.05 eV lower."}}, "g0w0": {"method": "Our DFT code ran G₀W₀ from r²SCAN, without spin–orbit coupling, on the host's own cell, with a k-mesh of 3×3×3, and on the defect's closed shells, with the supercell's 96 sites and one k-point. A closed shell's quasiparticle gives the level with the atoms held, and our own code corrects that for the cell's size, taking its charge as a point. VASP's energy of the relaxation that follows is added where an electron leaves, and subtracted where one arrives. A level that takes several electrons at once is the mean of its steps. These levels weren't converged in the cell's size or checked against measurements, and a d or f level can depend strongly on the functional from which G₀W₀ starts.", "host's_gap_eV": 6.01, "levels": {"(+7/+5)": {"r²SCAN's_level_as_percent_of_HSE06's_gap": 31, "as_percent_of_its_gap": 30, "steps": [{"from_charge": 7, "to_charge": 6, "G₀W₀'s_level_with_the_atoms_held_eV": 4.69, "change_in_a_larger_supercell_eV": -0.44}, {"from_charge": 5, "to_charge": 6, "G₀W₀'s_level_with_the_atoms_held_eV": -0.03, "change_in_a_larger_supercell_eV": -0.28}]}, "(+5/+3)": {"r²SCAN's_level_as_percent_of_HSE06's_gap": 38, "G₀W₀'s_level_above_its_valence_band_eV": 2.26, "as_percent_of_its_gap": 38, "steps": [{"from_charge": 5, "to_charge": 4, "G₀W₀'s_level_with_the_atoms_held_eV": 5.0, "change_in_a_larger_supercell_eV": -0.32}, {"from_charge": 3, "to_charge": 4, "G₀W₀'s_level_with_the_atoms_held_eV": 0.67, "change_in_a_larger_supercell_eV": -0.11}]}, "(+3/+1)": {"r²SCAN's_level_as_percent_of_HSE06's_gap": 45, "G₀W₀'s_level_above_its_valence_band_eV": 2.65, "as_percent_of_its_gap": 44, "steps": [{"from_charge": 3, "to_charge": 2, "G₀W₀'s_level_with_the_atoms_held_eV": 4.03, "change_in_a_larger_supercell_eV": -0.06}, {"from_charge": 1, "to_charge": 2, "G₀W₀'s_level_with_the_atoms_held_eV": 1.4, "r²SCAN's_relaxation_energy_eV": 1.03, "change_in_a_larger_supercell_eV": 0.04}]}, "(+1/0)": {"r²SCAN's_level_as_percent_of_HSE06's_gap": 55, "G₀W₀'s_level_above_its_valence_band_eV": 3.31, "as_percent_of_its_gap": 55, "steps": [{"from_charge": 1, "to_charge": 0, "G₀W₀'s_level_with_the_atoms_held_eV": 4.98, "r²SCAN's_relaxation_energy_eV": 1.66, "change_in_a_larger_supercell_eV": -0.01}]}, "(0/−1)": {"r²SCAN's_level_as_percent_of_HSE06's_gap": 58, "G₀W₀'s_level_above_its_valence_band_eV": 3.38, "as_percent_of_its_gap": 56, "steps": [{"from_charge": -1, "to_charge": 0, "G₀W₀'s_level_with_the_atoms_held_eV": 2.49, "r²SCAN's_relaxation_energy_eV": 0.89}]}}}}, "HSE06": {"method": {"name": "HSE06 supercell at one k-point, with the atoms relaxed from where r²SCAN left them after a search in PBEsol, and corrected for its size, with r²SCAN's changes of energy in a larger supercell of 192 atoms", "program": "Our DFT code, after the semilocal runs in VASP 6.6.1, with our own scripts for the search, the relaxations and the size correction", "known_error": "As it's run here, 22 levels of single acceptors were 0.12 eV from measured ones on average, or 29% of their mean depth. It gave no value for 2 more, which may be the harder ones. The tests of the method as it's run here weren't blind: the calculation, and our rules for which values count, were refined after results on those cases had been seen, though nothing was fitted to them."}, "values": {"host_band_gap_eV": 5.74, "stable_charges": [7, 5, 3, 1, 0, -1], "transition_levels": [{"charges": "+7/+5", "above_valence_band_eV": 1.99, "below_conduction_band_eV": 3.75}, {"charges": "+5/+3", "above_valence_band_eV": 2.29, "below_conduction_band_eV": 3.44}, {"charges": "+3/+1", "above_valence_band_eV": 2.66, "below_conduction_band_eV": 3.08}, {"charges": "+1/0", "above_valence_band_eV": 3.3, "below_conduction_band_eV": 2.44}, {"charges": "0/-1", "above_valence_band_eV": 3.31, "below_conduction_band_eV": 2.42}], "capture_of_a_carrier": {"charge_before": -1, "captures": "hole", "zero_phonon_line_eV": 3.31, "relaxation_energy_eV": 0.9, "mean_phonon_energy_meV": 60, "huang_rhys_factor": 15.1, "classical_barrier_to_nonradiative_capture_eV": 1.63, "emission_peak_if_radiative_eV": 2.42, "emission_width_at_300_K_eV": 0.6}}}, "DD-RSH-CAM": {"method": {"name": "DD-RSH-CAM supercell at one k-point, with the atoms relaxed from where r²SCAN left them after a search in PBEsol, and corrected for its size, with r²SCAN's changes of energy in a larger supercell of 192 atoms", "program": "Our DFT code, after the semilocal runs in VASP 6.6.1, with our own scripts for the search, the relaxations and the size correction", "known_error": "As it's run here, 20 levels of single acceptors were 0.53 eV from measured ones on average, or 122% of their mean depth, and mostly too deep. We count that as a miss. It gave no value for 4 more, which may be the harder ones. The tests of the method as it's run here weren't blind: the calculation, and our rules for which values count, were refined after results on those cases had been seen, though nothing was fitted to them."}, "values": {"host_band_gap_eV": 6.72, "stable_charges": [7, 5, 3, 1, -1], "further_charges_may_be_stable": true, "transition_levels": [{"charges": "+7/+5", "above_valence_band_eV": 2.8, "below_conduction_band_eV": 3.92}, {"charges": "+5/+3", "above_valence_band_eV": 3.03, "below_conduction_band_eV": 3.69}, {"charges": "+3/+1", "above_valence_band_eV": 3.35, "below_conduction_band_eV": 3.37}, {"charges": "+1/-1", "above_valence_band_eV": 3.95, "below_conduction_band_eV": 2.78}]}}}, "formation_energy_from_the_elements_in_mid_gap": {"about": "The guest comes from its element at 0 K, and any atom that it replaces returns to its own, so no compound limits their chemical potentials. The Fermi level is in the middle of HSE06's gap, and each method has its own lowest charge there. The elements have r²SCAN's structures and magnetic orders in each method, but for weak moments and moves worth under 0.05 eV, and any change that r²SCAN found in a larger supercell is added in each. Unless it's noted otherwise, the r²SCAN and rev-vdW-DF2 values are VASP's, shifted by our DFT code's difference from it on single points in r²SCAN. The HSE06 value comes from the same code and supercells as its levels, with no dispersion forces. The rev-vdW-DF2 value comes from single points in VASP on r²SCAN's structures and spins, at each charge within 0.5 eV of the lowest in r²SCAN. HSE06's and rev-vdW-DF2's formation energies haven't been checked against measurements.", "r²SCAN": {"program": "VASP, shifted towards our DFT code", "charge": 1, "energy_eV": 9.03}, "HSE06": {"program": "our DFT code", "charge": 1, "energy_eV": 8.82, "by_charge_with_fermi_level_at_valence_band_top_eV": {"+7": -7.93, "+5": -3.95, "+3": 0.63, "+1": 5.95, "0": 9.25, "−1": 12.56}}, "rev-vdW-DF2": {"program": "VASP, shifted towards our DFT code", "charge": 1, "energy_eV": 8.74}, "agreement": {"on_the_sign": "they agree", "spread_eV": 0.29, "spread_as_percent_of_the_mean_size": 3}}, "explaining_quantities": {"about": "These are for the first supercell, and the charges that came out stable, except those whose energy is only an estimate. Each functional relaxes from the last one's structure, and stops once it's predicted to gain under 8 meV more (16 in r²SCAN, after its first step), so distances may be a few hundredths of an Å off its own minimum, or still the last one's. One k-point can split bonds that should be equal, by as much as 6% for a soft centre in a narrow gap, and so a splitting of that size doesn't show a real distortion. A guest's move off its site may be false too. Orbitals are Kohn–Sham ones at the supercell's one k-point, which misses the band edges, and count from that functional's own valence-band top with no correction for the cell's charge, so they aren't transition levels. The nearest atoms needn't all be bonded.", "host_band_edges_on_r²SCAN's_structure_with_the_mean_potentials_aligned": {"r²SCAN": {"valence_band_top_eV": 0.0, "conduction_band_bottom_eV": 4.57}, "HSE06": {"valence_band_top_eV": -0.73, "conduction_band_bottom_eV": 4.98}}, "host_static_permittivity_in_r²SCAN_principal_values": [20.5, 24.6, 25.8], "r²SCAN": {"moments_and_shares": "within VASP's atomic spheres", "nearest_atoms_of_the_replaced_atom_Å": {"Zr": [2.04, 2.15], "Hf": [2.13], "O": [2.53]}, "by_charge": {"+7": {"nearest_atoms_Å": {"O": [1.83, 1.83, 1.85]}, "guest_off_its_site_Å": 1.75, "largest_move_of_a_host_atom_Å": 2.49, "the_cell's_moment_μB": 0, "highest_filled_orbital": {"eV": -0.08, "percent_on_the_guest": 0}, "lowest_empty_orbital": {"eV": 4.17, "percent_on_the_guest": 15}}, "+5": {"nearest_atoms_Å": {"O": [1.84, 2.19]}, "guest_off_its_site_Å": 1.57, "largest_move_of_a_host_atom_Å": 2.42, "the_cell's_moment_μB": 0, "highest_filled_orbital": {"eV": 0.62, "percent_on_the_guest": 24}, "lowest_empty_orbital": {"eV": 4.28, "percent_on_the_guest": 9}}, "+3": {"nearest_atoms_Å": {"O": [1.94, 2.33], "Zr": [2.52]}, "guest_off_its_site_Å": 0.99, "largest_move_of_a_host_atom_Å": 0.44, "the_cell's_moment_μB": 0, "highest_filled_orbital": {"eV": 0.96, "percent_on_the_guest": 37}, "lowest_empty_orbital": {"eV": 3.05, "percent_on_the_guest": 22}}, "+1": {"nearest_atoms_Å": {"O": [1.93], "Zr": [2.49, 2.59], "Hf": [2.56]}, "guest_off_its_site_Å": 0.69, "largest_move_of_a_host_atom_Å": 0.49, "the_cell's_moment_μB": 0, "highest_filled_orbital": {"eV": 1.38, "percent_on_the_guest": 32}, "lowest_empty_orbital": {"eV": 3.72, "percent_on_the_guest": 25}}, "0": {"nearest_atoms_Å": {"Zr": [2.42, 2.57, 2.88], "Hf": [2.53], "O": [2.61, 2.63, 2.71, 2.83, 2.85, 3.0, 3.0]}, "guest_off_its_site_Å": 0.52, "largest_move_of_a_host_atom_Å": 0.45, "the_cell's_moment_μB": 1, "moment_on_the_guest_μB": 0.35, "highest_filled_orbital": {"eV": 1.67, "percent_on_the_guest": 40}, "lowest_empty_orbital": {"eV": 2.86, "percent_on_the_guest": 40}}, "-1": {"nearest_atoms_Å": {"Zr": [2.41, 2.54, 2.81], "Hf": [2.47], "O": [2.66, 2.7, 2.77, 2.86, 2.89, 2.92, 2.97]}, "guest_off_its_site_Å": 0.58, "largest_move_of_a_host_atom_Å": 0.36, "the_cell's_moment_μB": 0, "highest_filled_orbital": {"eV": 2.1, "percent_on_the_guest": 39}, "lowest_empty_orbital": {"eV": 4.54, "percent_on_the_guest": 0}}}}, "HSE06": {"moments_and_shares": "Hirshfeld's and Voronoi's, in our DFT code", "nearest_atoms_of_the_replaced_atom_Å": {"Zr": [2.04, 2.15], "Hf": [2.14], "O": [2.53]}, "by_charge": {"+7": {"nearest_atoms_Å": {"O": [1.83]}, "guest_off_its_site_Å": 1.76, "largest_move_of_a_host_atom_Å": 2.47, "the_cell's_moment_μB": 0, "highest_filled_orbital": {"eV": -0.09, "percent_on_the_guest": 0}, "lowest_empty_orbital": {"eV": 5.44, "percent_on_the_guest": 7}}, "+5": {"nearest_atoms_Å": {"O": [2.21]}, "guest_off_its_site_Å": 1.56, "largest_move_of_a_host_atom_Å": 2.42, "the_cell's_moment_μB": 0, "highest_filled_orbital": {"eV": 0.87, "percent_on_the_guest": 26}, "lowest_empty_orbital": {"eV": 5.46, "percent_on_the_guest": 10}}, "+3": {"nearest_atoms_Å": {"O": [1.91, 2.33], "Zr": [2.53]}, "guest_off_its_site_Å": 1.01, "largest_move_of_a_host_atom_Å": 0.45, "the_cell's_moment_μB": 0, "highest_filled_orbital": {"eV": 1.37, "percent_on_the_guest": 42}, "lowest_empty_orbital": {"eV": 4.28, "percent_on_the_guest": 26}}, "+1": {"nearest_atoms_Å": {"O": [1.9], "Zr": [2.5, 2.6], "Hf": [2.57]}, "guest_off_its_site_Å": 0.71, "largest_move_of_a_host_atom_Å": 0.5, "the_cell's_moment_μB": 0, "highest_filled_orbital": {"percent_on_the_guest": 39}, "lowest_empty_orbital": {"eV": 4.98, "percent_on_the_guest": 28}}, "0": {"nearest_atoms_Å": {"Zr": [2.43, 2.59, 2.89], "Hf": [2.53], "O": [2.61, 2.63, 2.71, 2.82, 2.85, 3.0, 3.01]}, "guest_off_its_site_Å": 0.52, "largest_move_of_a_host_atom_Å": 0.47, "the_cell's_moment_μB": 1, "moment_on_the_guest_μB": 0.51, "highest_filled_orbital": {"eV": 2.08, "percent_on_the_guest": 47}, "lowest_empty_orbital": {"eV": 3.97, "percent_on_the_guest": 46}}, "-1": {"nearest_atoms_Å": {"Zr": [2.41, 2.56, 2.79], "Hf": [2.49], "O": [2.67, 2.7, 2.76, 2.83, 2.88, 2.92, 2.95]}, "guest_off_its_site_Å": 0.61, "largest_move_of_a_host_atom_Å": 0.38, "the_cell's_moment_μB": 0, "highest_filled_orbital": {"eV": 2.54, "percent_on_the_guest": 47}, "lowest_empty_orbital": {"eV": 5.72, "percent_on_the_guest": 1}}}}, "DD-RSH-CAM": {"moments_and_shares": "Hirshfeld's and Voronoi's, in our DFT code", "nearest_atoms_of_the_replaced_atom_Å": {"Zr": [2.03, 2.13], "Hf": [2.15], "O": [2.52]}, "by_charge": {"+7": {"largest_move_of_a_host_atom_Å": 2.46, "the_cell's_moment_μB": 0, "highest_filled_orbital": {"eV": -0.11, "percent_on_the_guest": 0}, "lowest_empty_orbital": {"eV": 6.5, "percent_on_the_guest": 4}}, "+5": {"nearest_atoms_Å": {"O": [2.25]}, "guest_off_its_site_Å": 1.59, "largest_move_of_a_host_atom_Å": 2.38, "the_cell's_moment_μB": 0, "highest_filled_orbital": {"eV": 1.07, "percent_on_the_guest": 28}, "lowest_empty_orbital": {"eV": 6.44, "percent_on_the_guest": 11}}, "+3": {"nearest_atoms_Å": {"O": [1.87, 2.37], "Zr": [2.52]}, "guest_off_its_site_Å": 1.06, "largest_move_of_a_host_atom_Å": 0.47, "the_cell's_moment_μB": 0, "highest_filled_orbital": {"eV": 1.74, "percent_on_the_guest": 44}, "lowest_empty_orbital": {"eV": 5.29, "percent_on_the_guest": 25}}, "+1": {"nearest_atoms_Å": {"O": [1.87], "Zr": [2.5, 2.6], "Hf": [2.57]}, "guest_off_its_site_Å": 0.74, "largest_move_of_a_host_atom_Å": 0.52, "the_cell's_moment_μB": 0, "highest_filled_orbital": {"eV": 2.1, "percent_on_the_guest": 41}, "lowest_empty_orbital": {"eV": 6.02, "percent_on_the_guest": 27}}, "-1": {"nearest_atoms_Å": {"Zr": [2.43, 2.55, 2.84], "Hf": [2.5], "O": [2.65, 2.7, 2.75, 2.83, 2.88, 2.94, 2.98]}, "guest_off_its_site_Å": 0.62, "largest_move_of_a_host_atom_Å": 0.4, "the_cell's_moment_μB": 0, "highest_filled_orbital": {"eV": 2.92, "percent_on_the_guest": 48}, "lowest_empty_orbital": {"eV": 6.7, "percent_on_the_guest": 1}}}}}, "structure": {"host": {"relaxed_in": "r²SCAN", "relaxed_by": "our DFT code", "cell": {"a": 5.051, "b": 5.078, "c": 5.266, "beta": 90.03}, "sites": [["Hf", "2a", 0.2324, 0, 0.032], ["Zr", "2a", 0.234, 0.501, 0.4687], ["O", "2a", 0.0368, 0.2497, 0.7328], ["O", "2a", 0.0386, 0.7501, 0.7708], ["O", "2a", 0.428, 0.1385, 0.3663], ["O", "2a", 0.4337, 0.6431, 0.1328]], "starting_structure": "an ordered model of a disordered alloy, made by putting other elements into a structure from the Materials Project or the Crystallography Open Database and relaxing it with the learned potential PET-OMat"}, "defect_in_r²SCAN": {"supercell_vectors_Å": [[-0.005, 0.0, 10.532], [10.099, 0.0, 5.265], [-0.002, 10.155, 5.266]], "the_16_nearest_atoms_from_the_guest_by_charge_Å": {"+7": [["O", -1.24, 1.32, -0.1], ["O", 0.99, 0.88, 1.25], ["O", -1.08, -0.86, 1.19], ["O", -0.92, -0.87, -1.32], ["O", 0.95, 0.84, -1.32], ["O", 1.31, -1.3, 0.18], ["Zr", -2.8, -0.15, -0.44], ["Hf", 0.0, -0.07, 2.86], ["Zr", 2.87, 0.11, -0.48], ["Zr", 0.11, 2.84, -0.75], ["Zr", 0.22, -2.88, -0.69], ["O", 1.14, -1.86, -2.33], ["Hf", 0.29, -0.27, -3.27], ["O", 1.12, -1.75, 3.06], ["O", -3.38, 0.78, 1.37], ["O", 1.72, 3.42, 0.24]], "+5": [["O", -1.01, 1.38, 0.57], ["O", 1.02, 1.08, -1.03], ["O", -1.21, -0.22, -1.37], ["O", -1.18, -0.93, 1.59], ["O", 1.55, 0.87, 1.71], ["O", 1.99, -1.68, 0.66], ["O", 1.09, -1.66, -1.84], ["Zr", -2.75, -0.07, 0.11], ["Zr", 0.43, -2.75, -0.03], ["Zr", 2.91, 0.19, 0.13], ["Hf", 0.33, -0.1, -2.95], ["Zr", 0.19, 2.96, -0.28], ["Hf", 0.12, 0.05, 3.0], ["O", -0.99, -3.56, 1.21], ["O", -1.22, -3.43, -1.44], ["O", -3.34, 0.92, 1.84]], "+3": [["O", -1.34, 0.71, 1.01], ["O", 1.09, 0.04, 1.61], ["O", -1.58, 0.76, -1.53], ["Zr", -0.47, 2.45, -0.36], ["Zr", 2.59, -0.66, 0.07], ["O", -1.51, -1.82, 1.36], ["O", 1.37, -2.42, 0.54], ["Hf", -0.57, -0.62, -2.78], ["Hf", -0.54, -0.65, 2.85], ["Zr", -2.92, -0.61, 0.02], ["O", -1.92, -1.81, -1.44], ["Zr", -0.46, -2.99, -0.3], ["O", 1.26, 2.74, 0.64], ["O", 0.56, -2.25, -2.06], ["O", 0.54, 2.79, -2.1], ["O", 3.15, 0.7, -1.52]], "+1": [["O", -1.22, 0.81, 1.26], ["Zr", 2.4, -0.39, 0.55], ["Hf", -0.84, -0.32, -2.4], ["Zr", -0.66, 2.51, 0.0], ["O", -2.1, 1.03, -1.25], ["O", 1.24, 0.32, 2.34], ["O", 0.35, -2.09, -1.75], ["O", 1.25, -2.37, 0.93], ["Zr", -0.59, -2.78, 0.05], ["O", -1.64, -1.6, 1.69], ["O", -2.16, -1.63, -1.13], ["Zr", -2.98, -0.35, 0.35], ["Hf", -0.55, -0.38, 3.09], ["O", 0.97, 0.41, -3.0], ["O", 1.07, 2.92, 0.98], ["O", 3.03, 0.93, -1.13]], "0": [["Zr", 2.3, -0.43, 0.63], ["Hf", -1.01, -0.36, -2.29], ["Zr", -0.88, 2.4, 0.19], ["O", 0.99, 0.32, 2.4], ["O", -1.8, 1.0, 1.62], ["O", -2.26, 1.0, -1.12], ["O", 0.12, -2.26, -1.71], ["O", 1.08, -2.42, 1.04], ["Zr", -0.75, -2.78, 0.15], ["O", -1.81, -1.59, 1.78], ["O", -2.32, -1.62, -1.01], ["O", 0.79, 0.37, -2.92], ["Zr", -3.11, -0.32, 0.5], ["O", 2.87, 0.91, -1.04], ["O", 0.87, 2.91, 1.1], ["Hf", -0.8, -0.34, 3.17]], "-1": [["Zr", 2.29, -0.37, 0.63], ["Hf", -0.85, -0.31, -2.29], ["Zr", -0.78, 2.41, 0.23], ["O", -2.17, 1.05, -1.13], ["O", -1.79, 1.11, 1.7], ["O", 1.14, 0.39, 2.5], ["Zr", -0.67, -2.73, 0.15], ["O", 1.17, -2.4, 1.03], ["O", 0.18, -2.3, -1.74], ["O", -2.24, -1.58, -1.02], ["O", -1.76, -1.56, 1.81], ["Zr", -2.97, -0.26, 0.51], ["O", 0.91, 0.43, -2.97], ["Hf", -0.69, -0.27, 3.12], ["O", 2.95, 0.96, -1.04], ["O", 0.98, 2.94, 1.1]]}}}, "notes": {"on all the methods": ["Charges from +7 to −1 were calculated, in a supercell of 96 atoms whose images lie 10.5 Å apart. There, at one mean-value k-point, away from Γ, VASP relaxed 311 defect structures with PBEsol, and then, with r²SCAN, the best at each charge that the defect held. A relaxation stops, often at its first step in the second functional, once it is predicted to gain under 4 meV more in the first or 8 meV in the second (16 after its first step), and that gain is counted. One that runs out of steps may have up to 50 meV left. The size correction (after Kumagai and Oba) uses a static permittivity of 20 to 26 by axis. Of the structures in PBEsol, 76 began from random distortions on the reported site, at charges of +7, +5, +3, +2, +1, 0 and −1, and twelve of these came to no usable end. Where PBEsol left other forms near the best there, the lowest few were relaxed in r²SCAN too. Last, 18 in PBEsol began from the best structure of a nearby charge. That stage, with its finds carried to nearby charges, lowered the first supercell's own state by 0.07 eV at +3. Since the first supercell's size can decide between close structures, two more of them, at a charge of +3, were relaxed in r²SCAN in a larger one too. No clearly lower state came of that. Each of three sites of O had its own search through the charges. The numbers here are for the site O3, on which the defect costs least in r²SCAN, to within 0.05 eV, at a charge of 0. Of the four sites that O has, only three were calculated.", "The levels on the other sites are only for information, and are from r²SCAN's energies in the first supercell, counted from HSE06's valence-band top. On O2 it costs 0.44 eV more in mid-gap, and has (+5/+3) at 2.34 eV; (+3/+1) at 2.89 eV; (+1/−1) at 3.45 eV. On O1 it costs 0.07 eV more in mid-gap, and has (+5/+3) at 2.27 eV; (+3/+1) at 3.08 eV; (+1/−1) at 3.46 eV.", "Only the nearest neighbours are listed, so longer bonds may be left out.", "An element's sites are numbered in the order in which the structure lists them.", "Every value leaves out spin–orbit coupling, which in r²SCAN narrows the host's gap by 0.03 eV (1%).", "The host was relaxed with its symmetry kept. On a coarser k-mesh that both codes took, VASP's gap with the supercell's PAW files differs from our DFT code's in HSE06 by −0.027 eV (−0.5%), and in DD-RSH-CAM by −0.045 eV (−0.7%). The conduction-band bottom is set by our DFT code's gap, so depths below it from VASP's cells would change by as much against VASP's own.", "DD-RSH-CAM's share of exact exchange comes from the electronic permittivity in r²SCAN, and wasn't made self-consistent. Fitted to the screening in the random-phase approximation on r²SCAN's bands, its inverse range is 1.51 Å⁻¹.", "The search can still miss a lower structure. In 91 settled defects of a random sample, twelve further random starting structures at each charge that they held lowered the least energy at some Fermi level by over 0.1 eV in 11, in r²SCAN's first supercell. The median of those falls was 0.4 eV (17% of the gap), and the largest 1.9 eV. Counting unstable charges too, 27 of 424 states fell by over 0.1 eV. This record's values include no such further random structures.", "At a charge of +3, the stage with random starts replaced the search's earlier state, for a gain of under 0.5 eV. That earlier state may not have gone on to any larger supercell or hybrid, where it could be the lower. ", "To scale any error here, 0.1 eV is 1.8% of this crystal's gap in HSE06. The tests and other runs of ours that the methods' notes cite mostly used earlier builds of the programs."], "on r²SCAN": ["Aligned by the mean electrostatic potential, HSE06's valence-band top lies 0.73 eV below r²SCAN's, and its conduction-band bottom 0.41 eV above r²SCAN's, whose gap is 4.57 eV with the supercell's settings. Unless it is said below, a deep level stays put while those edges move, so its depth changes by that edge's shift.", "With r²SCAN, VASP also relaxed the states that are stable or nearly so in a larger supercell, of 192 atoms whose images lie 14.3 Å apart, and corrected them likewise. That changed their energies by +1.19 eV at +7, +0.76 eV at +6, +0.47 eV at +5, +0.15 eV at +4, +0.04 eV at +3, −0.02 eV at +2, +0.02 eV at +1, 0.00 eV at 0 and 0.00 eV at −1. The results include those changes, while the structures and the relaxation that follows a capture are the first cell's. Any other charge takes the change of the nearest one that was repeated. A still larger cell might move (+7/+5) and (+5/+3) by up to as much again, either way.", "The level (+7/+5) takes more than one electron at once (negative U), and there the charge +6 lies 0.70 eV higher. The level (+5/+3) takes more than one electron at once (negative U), and there the charge +4 lies 0.59 eV higher. The level (+3/+1) takes more than one electron at once (negative U), and there the charge +2 lies 0.10 eV higher.", "At a charge of −1, it has 3 Zr at 2.41 to 2.81 Å, 1 Hf at 2.47 Å and 6 O at 2.66 to 2.92 Å, where O had 2 Zr at 2.04 to 2.15 Å, 1 Hf at 2.14 Å and 6 O at 2.53 to 3.11 Å, and lies 0.6 Å off the site. At a charge of 0, with one unpaired electron and 46% of the atoms' spin on one As, it has 3 Zr at 2.42 to 2.88 Å, 1 Hf at 2.53 Å and 5 O at 2.61 to 2.85 Å, where O had 2 Zr at 2.04 to 2.15 Å, 1 Hf at 2.14 Å and 5 O at 2.53 to 2.99 Å, and lies 0.5 Å off the site. At a charge of +1, it has 1 O at 1.93 Å, where O had 2 Zr at 2.04 to 2.15 Å and 1 Hf at 2.14 Å (of which 1 Hf is now 2.56 Å away and 2 Zr are now 2.49 to 2.59 Å away), and lies 0.7 Å off the site.", "These energies put the crystal 19 meV per atom above its competing phases of other formulas, which is within the functional's error, so it is taken as level with them, which narrows the chemical potentials' range or fixes them.", "The atoms then move, by 2.3 amu^½ Å in mass-weighted distance, and give 0.89 eV to phonons, so the emission peaks at 2.40 eV. Of that relaxation, 0.30 eV is the correction for the cell's size, mostly for the ions' polarisation beyond it. The motion and its forces are only those within the cell. By the forces that set off that motion, the phonons' mean energy is 58 meV, and so the Huang–Rhys factor is 15. That makes the band 0.53 eV wide at half its height in the cold, and 0.60 eV at 300 K. The two states' parabolas cross 1.6 eV up, which is the classical barrier to capture without light. Any error in HSE06's gap passes into these energies. Stiff modes rule the phonons' mean energy, so the Huang–Rhys factor is a lower bound. The hole is taken from its band's edge, though by this method it first traps itself in this crystal, by 0.58 eV, which would lower the zero-phonon line by as much. In our tests of an earlier version of this method in GaN, emission peaks were 0.15 to 0.9 eV too low, or 4 to 26% of its gap.", "At a charge of +7 the correction for the cell's size is 3.6 eV. It takes the charge as a point, and hasn't been tested here at so high a charge, so what rests on that state is less sure than usual.", "O₂ is taken as no richer than at 1000 K and 1 bar, and all else is at 0 K. With the Fermi level less than 1.57 eV above the valence-band top its energy is below zero, so it would form until it had pushed the Fermi level back.", "The size correction reaches 3.6 eV in the first supercell, so the energy at a charge of +7, +6, +5 and +4 is less sure. The charge 0 is stable by only 0.08 eV, which is within this method's error, so it may not be stable at all. Its structure at a charge of +7 isn't described here, and may differ by bonds that are broken or made. HSE06 often makes so wide a gap too narrow, by a few tenths of an eV or, in the widest, by over 2 eV, so levels may lie further from one edge or both than is given, and one just inside the true gap may be missed. The edges' error also passes into the formation energies of charged states, and of those with a shallow or localised carrier.", "The chemical potentials rest on energies at 0 K in r²SCAN, by our DFT code, of the elements, the host and any competing phases, each relaxed within its symmetry and searched for lower magnetic states in small cells. Those phases were picked from lists of known and predicted crystals by earlier calculations and learned potentials' estimates, so one may have been missed. Unmeasured cells that seem to be only the host with a little of the guest weren't counted.", "The formation energy depends only on the difference between the two chemical potentials, and other pairs may give the same."], "on HSE06": ["Our DFT code then relaxed the perfect cell and nine of the defect's structures in HSE06, on the same lattice. The perfect cell's atoms moved by up to 0.02 Å, which gained 0.13 eV, and the defect's structures were given the same moves beforehand. The valence-band top and the gap of 5.74 eV are HSE06's by our DFT code for the crystal's own cell, whose atoms were relaxed likewise, but on a k-mesh and with its symmetry kept. That widened the gap by 0.03 eV.", "At each structure's end our DFT code searched for a lower electronic state, with the net spin free. The atoms were held in that search, so it can miss a state that is lower only once they have moved. For the states that count it found none more than 0.03 eV lower.", "With r²SCAN, VASP also relaxed the states that are stable or nearly so in a larger supercell, of 192 atoms whose images lie 14.3 Å apart, and corrected them likewise. That changed their energies by +1.19 eV at +7, +0.76 eV at +6, +0.47 eV at +5, +0.15 eV at +4, +0.04 eV at +3, −0.02 eV at +2, +0.02 eV at +1, 0.00 eV at 0 and 0.00 eV at −1. HSE06 wasn't run in that cell, and its energies at those charges are given the same changes. A still larger cell might move a level by up to as much again, either way. Any other charge takes the change of the nearest one that was repeated.", "As the Fermi level rises through the gap, the defect's charge goes from +7 to +5, then +3, then +1, then 0, then −1. (+7/+5) lies 1.99 eV above the valence-band top and 3.75 eV below the conduction-band bottom. It takes more than one electron at once (negative U), and there the charge +6 lies 0.80 eV higher. (+5/+3) lies 2.29 eV above the valence-band top and 3.44 eV below the conduction-band bottom. It takes more than one electron at once (negative U), and there the charge +4 lies 0.69 eV higher. (+3/+1) lies 2.66 eV above the valence-band top and 3.08 eV below the conduction-band bottom. It takes more than one electron at once (negative U), and there the charge +2 lies 0.18 eV higher. (+1/0) lies 3.30 eV above the valence-band top and 2.44 eV below the conduction-band bottom. (0/−1) lies 3.31 eV above the valence-band top and 2.42 eV below the conduction-band bottom.", "At a charge of −1, it has 3 Zr at 2.41 to 2.79 Å, 1 Hf at 2.49 Å and 6 O at 2.67 to 2.92 Å, where O had 2 Zr at 2.03 to 2.15 Å, 1 Hf at 2.15 Å and 5 O at 2.53 to 2.98 Å, and lies 0.6 Å off the site. At a charge of 0, with one unpaired electron and 51% of the atoms' spin on one As, it has 3 Zr at 2.43 to 2.89 Å, 1 Hf at 2.53 Å and 5 O at 2.61 to 2.85 Å, where O had 2 Zr at 2.03 to 2.15 Å, 1 Hf at 2.15 Å and 5 O at 2.53 to 2.98 Å, and lies 0.5 Å off the site. At a charge of +1, it has 1 O at 1.90 Å, where O had 2 Zr at 2.03 to 2.15 Å and 1 Hf at 2.15 Å (of which 1 Hf is now 2.57 Å away and 2 Zr are now 2.50 to 2.60 Å away), and lies 0.7 Å off the site. At a charge of +3, it has 2 O at 1.80 to 1.91 Å, where O had 2 Zr at 2.03 to 2.15 Å and 1 Hf at 2.15 Å (of which 1 Hf is now 2.91 Å away and 2 Zr are now 2.53 to 2.69 Å away), and lies 1.0 Å off the site.", "The defect's own relaxation in HSE06 gained 0.07 eV at +7, 0.05 eV at +6, 0.04 eV at +5, 0.03 eV at +4, 0.04 eV at +3, 0.03 eV at +2, 0.03 eV at +1, 0.02 eV at 0 and 0.02 eV at −1.", "At a charge of −1 the defect can capture a hole from the valence-band top, which frees 3.31 eV. The atoms then move, by 2.4 amu^½ Å in mass-weighted distance, and give 0.90 eV to phonons, so the emission peaks at 2.42 eV. Of that relaxation, 0.31 eV is the correction for the cell's size, mostly for the ions' polarisation beyond it. The motion and its forces are only those within the cell. By the forces that set off that motion, the phonons' mean energy is 60 meV, and so the Huang–Rhys factor is 15. That makes the band 0.54 eV wide at half its height in the cold, and 0.60 eV at 300 K. The two states' parabolas cross 1.6 eV up, which is the classical barrier to capture without light. Any error in HSE06's gap passes into these energies. Stiff modes rule the phonons' mean energy, so the Huang–Rhys factor is a lower bound. This hybrid's light, as it's calculated here, wasn't checked against measurement.", "At a charge of +7 the correction for the cell's size is 2.7 eV. It takes the charge as a point, and hasn't been tested here at so high a charge, so what rests on that state is less sure than usual.", "The charge 0 is stable by only 0.01 eV, which is within this method's error, so it may not be stable at all. HSE06 often makes so wide a gap too narrow, by a few tenths of an eV or, in the widest, by over 2 eV, so levels may lie further from one edge or both than is given, and one just inside the true gap may be missed."], "on DD-RSH-CAM": ["Our DFT code then relaxed the perfect cell and nine of the defect's structures in DD-RSH-CAM, on the same lattice. The perfect cell's atoms moved by up to 0.06 Å, which gained 0.25 eV, and the defect's structures were given the same moves beforehand. The valence-band top and the gap of 6.72 eV are DD-RSH-CAM's by our DFT code for the crystal's own cell, whose atoms were relaxed likewise, but on a k-mesh and with its symmetry kept. That widened the gap by 0.06 eV. DD-RSH-CAM's share of exact exchange falls from 100% at short range to 20% at long range, which is the inverse of the crystal's electronic permittivity, and is half way between at 0.3 Å. Where a band edge is made of d levels whose shell isn't full, DD-RSH-CAM's gap can be far too wide: by 1 to 3 eV in the monoxides from MnO to NiO (Liu et al., 2020, J. Phys.: Condens. Matter 32, 015502). In our tests it is 0.7 eV too wide in TiO₂, whose shell is empty, and in LiCoO₂, whose cobalt has no moment, it is 6.5 eV where HSE06 gives 4.2.", "At each structure's end our DFT code searched for a lower electronic state, with the net spin free. The atoms were held in that search, so it can miss a state that is lower only once they have moved. For the states that count it found none more than 0.03 eV lower.", "With r²SCAN, VASP also relaxed the states that are stable or nearly so in a larger supercell, of 192 atoms whose images lie 14.3 Å apart, and corrected them likewise. That changed their energies by +1.19 eV at +7, +0.76 eV at +6, +0.47 eV at +5, +0.15 eV at +4, +0.04 eV at +3, −0.02 eV at +2, +0.02 eV at +1, 0.00 eV at 0 and 0.00 eV at −1. DD-RSH-CAM wasn't run in that cell, and its energies at those charges are given the same changes. A still larger cell might move a level by up to as much again, either way. Any other charge takes the change of the nearest one that was repeated.", "As the Fermi level rises through the gap, the defect's charge goes from +7 to +5, then +3, then +1, then −1. (+7/+5) lies 2.80 eV above the valence-band top and 3.92 eV below the conduction-band bottom. It takes more than one electron at once (negative U), and there the charge +6 lies 0.97 eV higher. (+5/+3) lies 3.03 eV above the valence-band top and 3.69 eV below the conduction-band bottom. It takes more than one electron at once (negative U), and there the charge +4 lies 0.78 eV higher. (+3/+1) lies 3.35 eV above the valence-band top and 3.37 eV below the conduction-band bottom. It takes more than one electron at once (negative U), and there the charge +2 lies 0.19 eV higher. (+1/−1) lies 3.95 eV above the valence-band top and 2.78 eV below the conduction-band bottom. It takes more than one electron at once, but there the charge 0 lies 0.00 eV higher, so near that a negative U isn't shown.", "That puts (+7/+5) 3.93 eV, (+5/+3) 3.56 eV, (+3/+1) 3.14 eV, (+1/0) 2.58 eV and (0/−1) 2.42 eV below HSE06's conduction-band bottom.", "At a charge of −1, it has 3 Zr at 2.43 to 2.84 Å, 1 Hf at 2.50 Å and 6 O at 2.65 to 2.94 Å, where O had 2 Zr at 2.03 to 2.13 Å, 1 Hf at 2.16 Å and 5 O at 2.53 to 2.99 Å, and lies 0.6 Å off the site. At a charge of +1, it has 1 O at 1.87 Å, where O had 2 Zr at 2.03 to 2.13 Å and 1 Hf at 2.16 Å (of which 1 Hf is now 2.57 Å away and 2 Zr are now 2.50 to 2.60 Å away), and lies 0.7 Å off the site. At a charge of +7, it has 6 O at 1.80 Å, where O had 2 Zr at 2.03 to 2.13 Å and 1 Hf at 2.16 Å (of which 1 Hf is now 3.30 Å away and 2 Zr are now 2.91 Å away), and lies 1.8 Å off the site, and one O atom has moved 2.5 Å towards the defect's site.", "The defect's own relaxation in DD-RSH-CAM gained 0.31 eV at +7, 0.24 eV at +6, 0.17 eV at +5, 0.11 eV at +4, 0.14 eV at +3, 0.11 eV at +2, 0.11 eV at +1, 0.07 eV at 0 and 0.08 eV at −1.", "The following capture's numbers are only for information, and aren't settled, since one of its two states isn't counted as stable. At a charge of −1 the defect can capture a hole from the valence-band top, which frees 3.94 eV. The atoms then move, by 2.4 amu^½ Å in mass-weighted distance, and give 0.87 eV to phonons, so the emission peaks at 3.07 eV. Of that relaxation, 0.31 eV is the correction for the cell's size, mostly for the ions' polarisation beyond it. The motion and its forces are only those within the cell. By the forces that set off that motion, the phonons' mean energy is 60 meV, and so the Huang–Rhys factor is 14. That makes the band 0.54 eV wide at half its height in the cold, and 0.59 eV at 300 K. The two states' parabolas cross 2.7 eV up, which is the classical barrier to capture without light. Any error in DD-RSH-CAM's gap passes into these energies. This capture is at the level (0/−1), 3.94 eV above the valence-band top and 2.78 eV below the conduction-band bottom. That isn't among the levels above, since the state at a charge of 0 misses being stable by 0.00 eV where it comes nearest. In that state, with one unpaired electron and 51% of the atoms' spin on one As, it has 3 Zr at 2.45 to 2.93 Å, 1 Hf at 2.54 Å and 5 O at 2.59 to 2.85 Å, where O had 2 Zr at 2.03 to 2.13 Å, 1 Hf at 2.16 Å and 4 O at 2.53 to 2.99 Å, and lies 0.5 Å off the site.", "At a charge of +7 the correction for the cell's size is 2.7 eV. It takes the charge as a point, and hasn't been tested here at so high a charge, so what rests on that state is less sure than usual."]}, "run_times": ["HSE06 single point, with a search for lower states, in our DFT code, 2 runs (96 atoms): 774 to 1,064 s each on 8 vCPUs (AMD EPYC, Intel Xeon).", "HSE06 relaxation, with a search for lower states, in our DFT code, 10 runs (96 atoms): 505 to 6,026 s each on 8 vCPUs (AMD EPYC, Intel Xeon).", "HSE06 band edges of the host in our DFT code (12 atoms): 17 s on 16 vCPUs (AMD EPYC).", "HSE06 relaxation of the host's own cell in our DFT code (12 atoms): 60 s on 8 vCPUs (Intel Xeon).", "HSE06 band edges of the host in our DFT code (12 atoms): 54 s on 8 vCPUs (Intel Xeon).", "DD-RSH-CAM single point, with a search for lower states, in our DFT code, 2 runs (96 atoms): 1,252 to 1,459 s each on 8 vCPUs (AMD EPYC).", "DD-RSH-CAM relaxation, with a search for lower states, in our DFT code, 10 runs (96 atoms): 1,147 to 8,544 s each on 8 vCPUs (AMD EPYC, Intel Xeon).", "DD-RSH-CAM band edges of the host in our DFT code (12 atoms): 31 s on 16 vCPUs (AMD EPYC).", "DD-RSH-CAM relaxation of the host's own cell in our DFT code (12 atoms): 119 s on 8 vCPUs (AMD EPYC).", "DD-RSH-CAM band edges of the host in our DFT code (12 atoms): 67 s on 8 vCPUs (AMD EPYC).", "HSE06 single point of a reference in our DFT code, 2 runs (2 atoms): 10 to 57 s each on 8 vCPUs (AMD EPYC).", "r²SCAN single point, with a search for lower states, in our DFT code, 7 runs (96 atoms): 56 to 226 s each on 8 vCPUs (AMD EPYC, Intel Xeon).", "r²SCAN single point of a reference in our DFT code, 2 runs (2 atoms): 6 to 9 s each on 8 vCPUs (AMD EPYC).", "G₀W₀ of the host in our DFT code (12 atoms): 27 s on 16 vCPUs (AMD EPYC).", "G₀W₀ of a doped supercell in our DFT code, 5 runs (96 atoms): 112 to 126 s each on 16 vCPUs (AMD EPYC)."]}